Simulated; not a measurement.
{"formula": "Sc3Ir2In4", "space_group": "P-6", "property": "orbital make-up of the electronic states", "method": {"name": "r²SCAN, with Löwdin's projections of the states", "program": "our DFT code", "known_error": "In our tests on 61 crystals, our DFT code and VASP agreed within 0.05 eV on a centre and 1 point on a share nine times in ten, but another choice of orbitals often changes a share by 10 to 60% of itself, and typically moves a centre by 0.1 eV, or by 0.3 for an early metal's d and 0.7 for a metal's p."}, "notes": ["Our DFT code projects the states on free atoms' orbitals, made orthogonal by Löwdin's method, and our own script averages over energy, so counts and shares are approximate.", "A shell's centre is the mean energy of the middle 80% of its filled states, over all its element's atoms, and its marks are the means around their 10% and 90% points. Its count includes its share of the bonds, so a formally empty shell has one too.", "Energies are from the Fermi level, and states are counted down to −12 eV, or −17 for Sc 3d, In 5s and In 5p. A shell may have gaps between its marks, so its centre is a mean and needn't be a level. Weight in a distant band can pull a mark far out, and the centre too.", "Densities of states are of both spins, and are converged to about 5%, except beside narrow peaks and in dips. Those at the Fermi level are averaged over about 0.1 eV, so beside a steep edge they take in its tail.", "The rest of the states lies in shells that aren't named, such as most elements' outer s, or in no orbital, as between the atoms. Most metals' empty p shells aren't projected on, so their neighbours' counts and shares take in part of that weight.", "The d shell of Sc is wide enough to take in part of the neighbours' states, so its weight in the filled states and at the Fermi level can be too high.", "These states are calculated without spin–orbit coupling, which would split In 5p and Ir 5d."], "caution": "The crystal's structure or ground state is in some doubt; see the notes after the results.", "structure": {"cell": {"a": 7.814, "c": 3.415}, "sites": [["Sc", "3j", 0.0407, 0.4059, 0], ["Ir", "1a", 0, 0, 0], ["Ir", "1d", "1/3", "2/3", 0.5], ["In", "1f", "2/3", "1/3", 0.5], ["In", "3k", 0.2744, 0.27, 0.5]], "relaxed_in": "r²SCAN", "starting_structure": "a calculated one, made by putting other elements into a structure from the Materials Project or the Crystallography Open Database and relaxing it with the learned potential PET-OMat"}, "values": {"filled_shells": {"Sc 3d": {"electrons_per_atom": 1.8, "centre_eV": -2.05, "lower_mark_eV": -5.0, "upper_mark_eV": -0.3}, "Ir 5d": {"electrons_per_atom": 8.1, "centre_eV": -2.64, "lower_mark_eV": -4.0, "upper_mark_eV": -1.3}, "In 5s": {"electrons_per_atom": 1.1, "centre_eV": -6.2, "lower_mark_eV": -8.6, "upper_mark_eV": -2.3}, "In 5p": {"electrons_per_atom": 2.4, "centre_eV": -3.01, "lower_mark_eV": -6.8, "upper_mark_eV": -0.6}}, "states_at_the_fermi_level_per_eV_per_atom": 0.41, "mean_states_per_eV_per_atom_in_ranges_from_the_fermi_level": {"−1.5 to 0 eV": 0.57, "−0.3 to 0 eV": 0.46, "0 to 0.3 eV": 0.35, "0 to 1.5 eV": 0.43}, "shares_at_the_fermi_level_percent": {"Sc 3d": 41, "In 5p": 30, "Ir 5d": 20, "In 5s": 2, "the rest": 7}, "states_at_the_fermi_level_per_eV_per_atom_of_its_element": {"Sc 3d": 0.5, "Ir 5d": 0.36, "In 5s": 0.019, "In 5p": 0.28}}, "ground_state": {"method": "r²SCAN", "program": "our DFT code", "energy_above_hull_meV_per_atom": 0, "magnetic_order": "ferromagnetic", "kind_of_order_is_decided_in_this_method": false}, "notes_on_the_results": {"notes": ["Within 1.5 eV of the Fermi level the density of states, per eV and atom and averaged over about 0.1 eV, is highest (0.94) at the upper end of that range. Within 1.5 eV of the Fermi level it is lowest (0.29) at +0.50 eV.", "The remaining notes are on the crystal's structure and ground state.", "The magnetic order is undecided, since the lowest states are too close to rank with confidence. DFT often gives a metal weak moments that the real one lacks, so this one's may not be real."]}, "run_times": {"this_property": ["Our DFT code, r²SCAN single point with density of states (9 atoms, 360 k-points, 1,900-point k-mesh for the density of states, spin-polarised): 84 s on 16 vCPUs (AMD EPYC)."]}}